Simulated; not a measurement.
{"formula": "CeMo2Si2C", "space_group": "P4/mmm", "property": "relaxed structure and formation energy", "method": {"name": "r²SCAN", "program": "dft", "known_error": "On alloys and other crystals with few anions or none in our tests, it missed measured formation enthalpies by 0.05 eV per atom and volumes by 1.5% on average."}, "notes": ["A learned potential took the relaxation's first steps, and DFT finished it. No distortion of lower symmetry was looked for, except any that an order of spins or orbitals brings, so the crystal may be unstable against one.", "The hull is built from a list of measured and predicted phases of these elements, in the same method. Most of those were relaxed by a learned potential and then loosely by DFT, which in a few left the potential's cell as it was.", "In our tests the cohesive energies of 22 transition metals missed by 0.4 eV per atom on average, and a compound carries its elements' errors in proportion.", "The states at the Fermi level are averaged over about 0.1 eV.", "Our list of phases has no other structure of this formula, so none was compared.", "r²SCAN leaves the 4f electron of trivalent Ce at the Fermi level, which can make an insulator a metal. A partly filled 4f shell has several states in r²SCAN, and a calculation can end in one that is up to 0.1 eV per atom above the lowest.", "r²SCAN can give a metal moments that are too large, or that the real one lacks, and can choose the wrong order.", "The moment on Ce is the spin alone, without the orbital moment, which opposes the spin and is usually larger."], "values": {"formation_energy_eV_per_atom": -0.536, "energy_above_hull_meV_per_atom": 0, "cohesive_energy_eV_per_atom": 5.9, "band_gap_eV": 0.0, "states_at_fermi_level_per_eV_per_atom": 0.48, "unenhanced_sommerfeld_coefficient_mJ_per_K2_per_mol_of_atoms": 1.12, "density_g_per_cm3": 6.97, "volume_Å3_per_atom": 15.89, "magnetic_order": "antiferromagnetic", "kind_of_order_is_decided_in_this_method": true, "net_moment_μB_per_formula_unit": 0.0, "dimensions_of_bonding": 3, "is_polar": false, "nearest_neighbours_Å": {"Mo–C": 2.11, "Si–Si": 2.37, "Ce–C": 2.68}, "neighbours": {"Ce": "2 C at 2.68 Å (180° apart), 8 Si at 3.21 Å and 8 Mo at 3.41 Å", "Mo": "2 C at 2.11 Å (180° apart), 4 Si at 2.58 Å, 4 Mo at 2.98 Å and 4 Ce at 3.41 Å", "Si": "1 Si at 2.37 Å, 4 Mo at 2.58 Å and 4 Ce at 3.21 Å [1 more Si at 2.98 Å]", "C": "4 Mo at 2.11 Å and 2 Ce at 2.68 Å [CMo₄Ce₂ octahedron]"}, "lowest_mixture_of_other_formulas": [{"formula": "Ce2Mo2Si2C", "space_group": "C2/m", "share_of_atoms": 0.5, "formation_energy_eV_per_atom": -0.555, "structure_is_from": "Alexandria"}, {"formula": "MoSi2", "space_group": "I4/mmm", "share_of_atoms": 0.286, "formation_energy_eV_per_atom": -0.471, "structure_is_from": "the Materials Project"}, {"formula": "CeMo4C4", "space_group": "I4/m", "share_of_atoms": 0.214, "formation_energy_eV_per_atom": -0.281, "structure_is_by_analogy": true}], "energy_above_that_mixture_meV_per_atom": -63}, "measured": ["Measurements find no magnetic order, down to 1.8 K, by heat capacity, on a polycrystal (Paramanik et al., arXiv:1303.2801, 2013).", "The measured valence of the f ion is 3.11, at 300 K, by x-ray absorption spectroscopy, on a polycrystal (Paramanik et al., arXiv:1303.2801, 2013).", "The measured Debye temperature is 417 K, by heat capacity below 12 K, on a polycrystal (Paramanik et al., arXiv:1303.2801, 2013).", "The measured Sommerfeld coefficient is 23.4 mJ/K² per mole of formula units, below 12 K, by heat capacity, on a polycrystal (Paramanik et al., arXiv:1303.2801, 2013).", "Measured: Sommerfeld coefficient 3.9 mJ/(K² mol of atoms) (below 12 K, by heat capacity, on a polycrystal)."], "structure": {"cell": {"a": 4.218, "c": 5.357}, "sites": [["Ce", "1a", 0, 0, 0], ["Mo", "2e", 0, 0.5, 0.5], ["Si", "2h", 0.5, 0.5, 0.2215], ["C", "1b", 0, 0, 0.5]], "relaxed_in": "r²SCAN", "before_relaxation": {"source": "a calculated one from the Materials Project", "space_group": "P4/mmm", "cell": {"a": 4.218, "c": 5.363}, "sites": [["Ce", "1a", 0, 0, 0], ["Mo", "2e", 0, 0.5, 0.5], ["Si", "2h", 0.5, 0.5, 0.2212], ["C", "1b", 0, 0, 0.5]]}}, "notes_on_the_results": {"notes": ["The formation energy is relative to fcc Ce, bcc Mo, diamond Si and graphite.", "The relaxed crystal is itself among the listed phases, one from the Materials Project, and the Materials Project or the COD lists a sample in its space group."]}, "run_times": {"relaxation_and_ground_state": ["r²SCAN single point, 10 runs: from 15 s (6 atoms, 490 k-points, light settings) to 2.7 min (12 atoms, 432 k-points, spin-polarised) on 4 vCPUs, summing to 8.2 min.", "r²SCAN single point, 2 runs (12 atoms, spin-polarised, light settings): 13 s (256 k-points) and 19 s (250 k-points) on 16 vCPUs (AMD EPYC).", "r²SCAN relaxation, 3 runs (spin-polarised): from 73 s (6 atoms, 864 k-points, 4 steps) to 4.2 min (12 atoms, 432 k-points, 4 steps) on 4 vCPUs, summing to 8.0 min.", "r²SCAN single point with band energies (12 atoms, 432 k-points, bands at 115 k-points, spin-polarised): 98 s on 4 vCPUs (AMD EPYC 9R45).", "Together these used 80 vCPU-minutes."]}}